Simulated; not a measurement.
{"formula": "Sr2CuGaO3S", "space_group": "P4/nmm", "property": "point defect", "of": {"defect": "interstitial H"}, "method": {"name": "HSE06 supercell at one k-point, with the atoms held where r²SCAN left them after a search in PBEsol, and corrected for its size", "program": "VASP 6.6.1, with our DFT code for the band gap and the permittivities, and pydefect 0.10.1 for the correction", "known_error": "Hydrogen's levels were 0.09 eV from measured ones on average in eight semiconductors."}, "notes": ["Charges from +1 to −1 were calculated, in a supercell of 128 atoms whose images lie 10.9 Å apart. There, at one mean-value k-point, away from Γ, VASP relaxed 14 defect structures with PBEsol, and then, with r²SCAN, the best at each charge that the defect held. A relaxation stops, often at its first step in the second functional, once it is predicted to gain under 4 meV more in the first or 8 meV in the second, and that gain is counted. One that runs out of steps may have up to 50 meV left. The size correction (after Kumagai and Oba) uses a static permittivity of 13.2 to 16.0 by axis.", "Only its likeliest places were calculated, so a lower one may have been missed. Only the nearest neighbours are listed, so longer bonds may be left out.", "The remaining notes are on the crystal's structure and ground state.", "r²SCAN puts Cu's and Ag's filled d levels too high, so such a compound's gap is typically 0.8 to 1.5 eV too narrow, and can close."], "values": {"host_band_gap_eV": 2.06, "stable_charges": [1, -1], "transition_levels": [{"charges": "+1/-1", "above_valence_band_eV": 1.32, "below_conduction_band_eV": 0.74}]}, "structure": {"origin_choice": 2, "cell": {"a": 3.858, "c": 15.749}, "sites": [["Sr", "2c", 0.25, 0.25, 0.1843], ["Sr", "2c", 0.25, 0.25, 0.4133], ["Cu", "2a", 0.75, 0.25, 0], ["Ga", "2c", 0.25, 0.25, 0.6884], ["O", "2c", 0.25, 0.25, 0.5693], ["O", "4f", 0.75, 0.25, 0.2884], ["S", "2c", 0.25, 0.25, 0.9099]], "relaxed_in": "r²SCAN", "starting_structure": "a calculated one from the Materials Project"}, "ground_state": {"method": "r²SCAN", "program": "our DFT code", "energy_above_hull_meV_per_atom": 15, "magnetic_order": "none"}, "notes_on_the_results": {"notes": ["VASP then ran HSE06 on three of the defect's structures and on the perfect cell, with the atoms held. Those are the states that were stable in r²SCAN or might become so, and the hybrid hasn't tested any other charge. The valence-band top is the perfect cell's highest level, moved by r²SCAN's step from its k-point to the true top, and the gap of 2.1 eV is HSE06's by our DFT code.", "As the Fermi level rises through the gap, the defect's charge goes from +1 to −1. (+1/−1) lies 1.32 eV above the valence-band top and 0.74 eV below the conduction-band bottom. It takes more than one electron at once (negative U), and there the charge 0 lies 0.72 eV higher by a hydrogen-like estimate.", "Counting from the valence-band top, the study from r²SCAN's energies, in the same gap, has (+1/−1) at 1.27 eV.", "At a charge of +1, it has 1 O at 0.97 Å. At a charge of −1, it has 1 Ga at 1.59 Å."]}, "run_times": {"this_property": ["Our DFT code, r²SCAN single point (16 atoms, 36 k-points): 10 s on 4 vCPUs (AMD EPYC).", "Our DFT code, HSE06 single point (16 atoms, 98 k-points): 77 s on 16 vCPUs (AMD EPYC).", "Our DFT code, r²SCAN single point with band energies (16 atoms, 98 k-points, bands at 4 k-points): 14 s on 4 vCPUs (AMD EPYC).", "Our DFT code, r²SCAN DFPT Γ-point phonons, permittivity and Born charges with their ground state (16 atoms, 98 k-points, further k-points of its own for the field's response): 64 s on 16 vCPUs (AMD EPYC).", "pydefect, finite-size charge corrections, 17 runs: 2 to 3 s each on 4 vCPUs (AMD EPYC), summing to 44 s.", "Its runs, timed or not, include those on the perfect crystal, and the semilocal search for the defect's structures."]}}